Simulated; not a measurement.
{"formula": "MgNb4O10", "space_group": "P1", "property": "Seebeck coefficient against doping and temperature", "of": {"carriers": "holes"}, "method": {"name": "Boltzmann equation at a constant relaxation time, on HSE06's bands with spin–orbit coupling, as our own script fitted them to its levels and r²SCAN's", "program": "The DFT code and BoltzTraP2 26.3.1", "known_error": "In our tests on 16 doped crystals with gaps under 1 eV in r²SCAN, it missed 66 measured coefficients by 20 μV/K in the median, and nine in ten by under 70."}, "notes": ["Each mass is that of one parabolic band with as many holes and the same conductivity or Seebeck coefficient. Those are of the holes alone, and count the undoped crystal's own among them.", "The values without an axis are for grains of all orientations side by side. In so low a symmetry the axes are the conductivity's principal ones, which are found anew at each doping and temperature.", "While one sign of carrier conducts, the coefficient depends on how the relaxation time changes with energy, and not on its length. The second set of values has scattering in proportion to the density of states, which in doped crystals missed measurements by more, nearly always falling short, and sometimes had the wrong sign.", "The highest power factor is sought among the dopings of 10¹⁷ to 10²¹ per cm³ that give the coefficient the carriers' own sign, and leave the Fermi level within 0.5 eV of the gap.", "Doping only moves the Fermi level in the static crystal's bands, which is crude at 10²¹ per cm³. Phonon drag and polarons are left out, and whether the crystal can be so doped or so heated isn't calculated."], "caution": "Some of these results are doubtful; see the notes after them.", "values": {"net_doping_per_cm3": [1e+18, 1e+19, 1e+20, 1e+21], "seebeck_coefficient_microvolt_per_K": {"300 K": [690, 492, 296, 118], "600 K": [760, 561, 363, 167], "900 K": [487, 581, 386, 185]}, "seebeck_coefficient_with_scattering_by_density_of_states_microvolt_per_K": {"300 K": [635, 437, 242, 70], "600 K": [717, 519, 322, 133], "900 K": [128, 548, 361, 165]}, "seebeck_coefficient_by_axis_microvolt_per_K": {"best conducting": {"300 K": [694, 496, 300, 124], "600 K": [764, 565, 367, 170], "900 K": [614, 584, 388, 186]}, "second": {"300 K": [682, 484, 288, 113], "600 K": [760, 561, 364, 170], "900 K": [131, 578, 390, 191]}, "third": {"300 K": [678, 479, 280, 82], "600 K": [727, 529, 330, 131], "900 K": [542, 551, 357, 156]}}, "conductivity_over_relaxation_time_1e18_per_ohm_m_s": {"300 K": [0.011, 0.11, 1.1, 9.8], "600 K": [0.0084, 0.084, 0.83, 7.4], "900 K": [0.0082, 0.064, 0.63, 5.8]}, "conductivity_over_relaxation_time_by_axis_1e18_per_ohm_m_s": {"best conducting": {"300 K": [0.023, 0.23, 2.3, 21], "600 K": [0.018, 0.18, 1.8, 16], "900 K": [0.017, 0.14, 1.4, 13]}, "second": {"300 K": [0.0067, 0.066, 0.66, 5.7], "600 K": [0.0048, 0.048, 0.47, 4.3], "900 K": [0.0062, 0.037, 0.37, 3.4]}, "third": {"300 K": [0.0037, 0.037, 0.36, 2.6], "600 K": [0.0022, 0.022, 0.22, 1.7], "900 K": [0.0019, 0.015, 0.14, 1.2]}}, "undoped_seebeck_coefficient_microvolt_per_K": {"600 K": -537, "900 K": -419}, "undoped_seebeck_coefficient_with_scattering_by_density_of_states_microvolt_per_K": {"600 K": -903, "900 K": -635}, "undoped_seebeck_coefficient_by_axis_microvolt_per_K": {"best conducting": {"600 K": -310, "900 K": -682}, "second": {"600 K": -860, "900 K": -181}, "third": {"600 K": 64, "900 K": -119}}, "undoped_conductivity_over_relaxation_time_1e18_per_ohm_m_s": {"600 K": 7.8e-05, "900 K": 0.0072}, "undoped_conductivity_over_relaxation_time_by_axis_1e18_per_ohm_m_s": {"best conducting": {"600 K": 0.00012, "900 K": 0.01}, "second": {"600 K": 0.00011, "900 K": 0.01}, "third": {"600 K": 1.3e-05, "900 K": 0.0011}}, "undoped_carriers_of_each_sign_per_cm3": {"600 K": 2500000000000000.0, "900 K": 2.7e+17}, "fermi_level_below_the_valence_band_top_eV": {"300 K": [-0.14, -0.08, -0.02, 0.06], "600 K": [-0.35, -0.23, -0.11, 0.03], "900 K": [-0.57, -0.39, -0.21, -0.02]}, "conductivity_mass_in_electron_masses": {"300 K": [2.5, 2.5, 2.5, 2.9], "600 K": [3.4, 3.4, 3.4, 3.8], "900 K": [4.4, 4.4, 4.4, 4.9]}, "seebeck_mass_in_electron_masses": {"300 K": [4.6, 4.6, 4.6, 4.4], "600 K": [3.9, 3.9, 3.9, 3.6], "900 K": [3.1, 3.1, 3.1, 2.8]}, "highest_power_factor_over_relaxation_time_1e10_W_per_m_K2_s": {"300 K": 15, "600 K": 21, "900 K": 20}, "doping_at_that_power_factor_per_cm3": {"300 K": 6e+20, "600 K": 8e+20, "900 K": 9e+20}, "seebeck_coefficient_at_that_power_factor_microvolt_per_K": {"300 K": 159, "600 K": 187, "900 K": 195}, "gap_of_these_bands_eV": 1.26}, "structure": {"cell": {"a": 5.039, "b": 5.611, "c": 6.912, "alpha": 76.69, "beta": 69.39, "gamma": 89.98}, "sites": [["Mg", "1a", 0, 0, 0], ["Nb", "1a", 0.1622, 0.4451, 0.622], ["Nb", "1a", 0.3569, 0.8457, 0.2815], ["Nb", "1a", 0.6344, 0.9206, 0.6842], ["Nb", "1a", 0.8945, 0.3805, 0.2152], ["O", "1a", 0.0092, 0.7988, 0.5482], ["O", "1a", 0.1009, 0.6856, 0.152], ["O", "1a", 0.1836, 0.1492, 0.1722], ["O", "1a", 0.3173, 0.1258, 0.7225], ["O", "1a", 0.4191, 0.6434, 0.7139], ["O", "1a", 0.5061, 0.4953, 0.3418], ["O", "1a", 0.6364, 0.0183, 0.3372], ["O", "1a", 0.6566, 0.893, 0.9549], ["O", "1a", 0.8968, 0.2857, 0.5336], ["O", "1a", 0.8963, 0.3755, 0.9439]], "relaxed_in": "r²SCAN", "starting_structure": "a calculated one from the Materials Project"}, "ground_state": {"method": "r²SCAN", "program": "dft", "energy_above_hull_meV_per_atom": 73, "magnetic_order": "none"}, "notes_on_the_results": {"notes": ["The bands are r²SCAN's, corrected by a fit to HSE06's own levels at 49 k-points. Near the edges the fit misses a point that is left out of it by about 4 meV, on average.", "The bands have a gap of 1.26 eV.", "Within 0.3 eV of their top, the valence bands have maxima at the zone-boundary point k = (0.5, 0, 0.5) (one valley). Here k is in the reciprocal axes of the conventional cell. Valleys with a barrier of under 15 meV between them count as one. Where two bands cross, the interpolation can make the crossing look like a valley.", "The sums count the calculated bands' states within 1.2 eV of the band edges, with BoltzTraP2's limit on the Fermi function's argument (fd._FD_XMAX) set to 60. For the second set, our script finds the mean squared velocity at each energy in bins of 0.005 meV, on up to eight randomly shifted k-meshes.", "BoltzTraP2 interpolated the bands from 384 k-points that symmetry leaves distinct, and misses further points near the edges by about 1 meV. As a check, the sums were repeated with those further points in the interpolation, with other random shifts. That changes the given tables of Seebeck coefficients and conductivities by 5% or less, with a coefficient's size taken as at least 86 μV/K and at most 500.", "The undoped crystal's own electrons and holes change the coefficient by 10 μV/K or more up to 10¹⁸ per cm³ at 900 K, and the second set's often at heavier doping and lower temperature too. Those values hang on the gap, and on giving electrons and holes the same relaxation time.", "The undoped values hang on the gap, and the coefficient above all on the assumption that electrons and holes have the same relaxation time. At 600 K they hold only for a perfect crystal, since a real one's defects can outnumber so few carriers. At 300 K so few carriers cross the gap that they aren't given.", "The remaining notes are on the crystal's structure and ground state.", "Learned potentials relaxed some other structures of this formula and put them higher, and DFT didn't calculate them, so one may still be lower.", "At its size, the gap in r²SCAN is typically 20 to 40% too narrow, by our tests, and can be under half the real one."]}, "run_times": {"this_property": ["r²SCAN+SOC single point with band energies, 7 runs (15 atoms, 120 k-points): from 29 s (bands at 19 k-points) to 51 s (bands at 104 k-points) on 16 vCPUs (AMD EPYC), summing to 4.8 min.", "Gaussian-process model of a hybrid's correction to the bands, 3 runs: 2 to 3 s each on 4 vCPUs (AMD EPYC), summing to 8 s.", "HSE06+SOC single point with band energies, 2 runs (15 atoms, 36 k-points, light settings): 2.3 min (bands at 12 k-points) and 2.9 min (bands at 18 k-points) on 16 vCPUs (AMD EPYC).", "BoltzTraP2, band interpolation and Boltzmann transport, 2 runs (15 atoms, 10 bands): 21 s (384 irreducible k-points) and 21 s (424 irreducible k-points) on 4 vCPUs (AMD EPYC).", "BoltzTraP2, band interpolation and search for valleys (15 atoms, 10 bands, 384 irreducible k-points): 3 s on 4 vCPUs (AMD EPYC).", "Together these used 2.7 vCPU-hours."]}}